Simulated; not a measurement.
{"formula": "CaAgAs", "space_group": "P-62m", "property": "band gap", "method": {"name": "HSE06, without phonons or spin–orbit coupling", "program": "dft", "known_error": "In our tests HSE06 closed several narrow gaps, of up to 0.3 eV, and an optical one of 0.75 eV. A zero can also be false where the real crystal has a lower symmetry."}, "caution": "The crystal's structure or ground state is in some doubt; see the notes after the results.", "values": {"band_gap_eV": 0.0}, "structure": {"cell": {"a": 7.204, "c": 4.28}, "sites": [["Ca", "3f", 0.4129, 0, 0], ["Ag", "3g", 0.7498, 0, 0.5], ["As", "1a", 0, 0, 0], ["As", "2d", "1/3", "2/3", 0.5]], "relaxed_in": "r²SCAN", "starting_structure": "a measured one from the Crystallography Open Database"}, "ground_state": {"method": "r²SCAN", "program": "dft", "energy_above_hull_meV_per_atom": 0, "band_gap_eV": 0.0, "magnetic_order": "none"}, "notes_on_the_results": {"notes": ["The bands touch, cross or nearly do, so any gap is under 0.05 eV.", "The band edges aren't followed once the gap has closed, so how far the bands overlap or have crossed is unknown.", "The remaining notes are on the crystal's structure and ground state.", "The ground state's bands, in r²SCAN, touch or overlap only slightly, and that functional can close a real gap."]}, "run_times": {"this_property": ["HSE06 single point with band energies, 3 runs (9 atoms, 112 k-points): from 72 s (bands at 3 k-points) to 3.0 min (bands at 14 k-points) on 16 vCPUs (AMD EPYC), summing to 5.5 min."]}}